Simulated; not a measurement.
{"formula": "KCeVO5", "space_group": "C2/c", "property": "refractive index and optical absorption", "method": {"name": "r²SCAN by independent particles, moved to HSE06's gap, without excitons, local fields, phonons or spin–orbit coupling", "program": "dft", "known_error": "In our tests on 54 crystals with direct gaps over 1.2 eV, it missed the refractive index measured below the gap by 3% on average, while Abbe numbers were about a quarter too high, and absorption near the edge was often only half the measured."}, "notes": ["r²SCAN misplaces the f levels of Ce, so the transitions from or to them are unreliable.", "The onsets share the error of HSE06's gap. In our three tests on gaps that end in an empty f level, HSE06 without spin–orbit coupling lay 0 to 1.1 eV above the measured optical gap.", "Coordinates of k are in the reciprocal axes of the conventional cell.", "The remaining notes are on the crystal's structure and ground state.", "In our tests on thirteen oxides of pentavalent V, the gap in r²SCAN was from 13% narrower than the measured one to 30% wider, and more often wider."], "caution": "Some of these results are doubtful; see the notes after them.", "values": {"refractive_index_at_long_wavelengths": 1.94, "electronic_permittivity": 3.75, "refractive_index_at_589_nm": 1.99, "refractive_index_at_589_nm_by_polarisation": {"nearly perpendicular to the bc plane": 1.91, "along b": 1.98, "at 8° from c": 2.09}, "birefringence_at_long_wavelengths": 0.158, "birefringence_at_589_nm": 0.174, "abbe_number": 23, "onset_of_direct_absorption_at_1_per_μm_eV": 4.27, "onset_above_band_gap_eV": 0.35, "onset_of_direct_absorption_at_10_per_μm_eV": 4.54, "direct_absorption_at_589_nm_per_μm": 0, "efficiency_of_an_ideal_solar_cell_0.5_μm_thick_by_direct_absorption_percent": 0.0}, "structure": {"cell": {"a": 7.44, "b": 9.875, "c": 7.909, "beta": 113.51}, "sites": [["K", "4e", 0, 0.335, 0.25], ["Ce", "4a", 0, 0, 0], ["V", "4e", 0, 0.6836, 0.25], ["O", "4e", 0, 0.0705, 0.25], ["O", "8f", 0.0931, 0.2157, 0.6261], ["O", "8f", 0.1776, 0.4203, 0.8967]], "relaxed_in": "r²SCAN", "starting_structure": "a calculated one from the Alexandria database"}, "ground_state": {"method": "r²SCAN", "program": "dft", "energy_above_hull_meV_per_atom": 42, "magnetic_order": "none"}, "notes_on_the_results": {"notes": ["Every transition is moved up by 1.61 eV, which makes the least direct gap 3.93 eV, as in HSE06. That is also its band gap.", "The transition across r²SCAN's least direct gap, at the zone-boundary point k = (0, 1, 0), is forbidden or nearly so: its Kane energy 2|p|²/m is under 0.01 eV. The first transition at that point whose mean Kane energy is 1 eV or more lies 2.00 eV higher.", "Direct absorption that is under 1 per μm, but can still matter in a thick piece, begins at the least direct gap of 3.93 eV.", "Some polarisation reaches 1 per μm at 4.24 eV, and at 4.36 eV all of them do, a spread of 0.11 eV. The first polarisation lies along b and the last nearly perpendicular to the ab plane, 90° apart.", "Up to 11 eV, the mean ε₂, smoothed by 0.1 eV, has 5 peaks, of which the lowest in energy and the most prominent are 3.3 at 4.9 eV, 5.8 at 6.2 eV, 3.8 at 7.8 eV and 3.9 at 8.9 eV.", "Spin–orbit coupling, which is left out, narrows the least direct gap by 0.08 eV, and may move the onsets by as much."]}, "run_times": {"this_property": ["HSE06 single point with band energies (16 atoms, 45 k-points, bands at 7 k-points): 2.6 min on 16 vCPUs (AMD EPYC).", "r²SCAN single point with independent-particle optics (16 atoms, 84 k-points, 153 bands, k·p interpolation between the k-points): 2.1 min on 4 vCPUs (Intel Xeon).", "r²SCAN single point with independent-particle optics (16 atoms, 84 k-points, 1 k-point for the optics, 59 empty bands): 42 s on 4 vCPUs (Intel Xeon).", "Together these used 53 vCPU-minutes."]}}